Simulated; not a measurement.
{"formula": "CuBr", "space_group": "F-43m", "property": "band gap", "method": {"name": "HSE06, without phonons or spin–orbit coupling, but for the values that name the coupling", "program": "dft", "known_error": "In our tests on 80 compounds of Cu or Ag, HSE06 missed the measured gap by 0.35 eV on average, and was usually too narrow."}, "notes": ["The remaining notes are on the crystal's structure and ground state.", "Another structure of this formula, one from Alexandria in space group I4/m, lies 42 meV per atom below the crystal.", "A real form can lie above another if it is made at high pressure or temperature. DFT can also misrank two forms, as r²SCAN puts rutile above anatase, and hcp Co above bcc.", "r²SCAN binds monovalent Cu in halides too weakly against divalent Cu and the metal, by 0.3 to 0.5 eV for each Cu atom in our tests against measurement. So it makes the real CuCl, CuBr and CuI unstable, and halides with less Cu too stable."], "structure": {"cell": {"a": 5.655}, "sites": [["Cu", "4a", 0, 0, 0], ["Br", "4c", 0.25, 0.25, 0.25]], "relaxed_in": "r²SCAN", "starting_structure": "a measured one from the Crystallography Open Database"}, "values": {"band_gap_eV": 2.2, "gap_type": "direct", "valence_top_at": "Γ", "conduction_bottom_at": "Γ", "least_direct_gap_eV": 2.2, "band_gap_with_spin_orbit_eV": 2.18}, "measured": ["The measured band gap is 3.07 eV, at 1.6 K, taken here to be of the form with space group F-43m (quoted by Camargo-Martínez and Baquero, arXiv:1206.3780, 2012).", "The measured optical gap is 2.97 eV, the lowest exciton, extrapolated to 0 K, taken here to be of the form with space group F-43m (quoted by Serrano et al., arXiv:cond-mat/0109453, 2001).", "A measured gap includes the effects of vibrations and of spin–orbit coupling, which usually narrow it, and an optical one is lower again by the exciton's binding. Where the gap is indirect, a value that isn't said to be direct or indirect may be the lowest direct gap.", "A measured optical gap includes the effect of vibrations, which usually narrow it, by as much as 1 eV in the widest gaps. The exciton's binding lowers it too, and only some calculations include that. It can lie above a calculated one where the gap is indirect or forbidden, or where it is read from a Tauc plot, which depends on the kind of transition that is assumed.", "Measured: band gap 3.0 eV (zincblende, direct, approximate).", "Measured: band gap 2.91 eV (γ, 298 K, direct).", "Measured: band gap 2.94 eV (298 K).", "Measured: band gap 3.05 eV (zinc blende, 298 K)."], "ground_state": {"method": "r²SCAN", "program": "dft", "energy_above_hull_meV_per_atom": 48, "band_gap_eV": 0.9, "magnetic_order": "none"}, "notes_on_the_results": {"notes": ["The gap with spin–orbit coupling is HSE06's, less the 0.02 eV that the coupling takes from the gap in r²SCAN on this structure."]}, "run_times": {"this_property": ["HSE06 single point (2 atoms, 7×7×7 k-mesh): 6 s on 16 vCPUs (AMD EPYC).", "r²SCAN+SOC single point with band energies (2 atoms, 7×7×7 k-mesh, with a search for the band edges over many further k-points): 10 s on 4 vCPUs (AMD EPYC).", "Together these used 2.3 vCPU-minutes.", "Of these, the runs added for a study of the band edges with spin–orbit coupling (methods run: r²SCAN+SOC) used 40 vCPU-seconds.", "A calculation may also rest on runs that weren't added for it."]}}